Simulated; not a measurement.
{"formula": "La5Pb3P", "space_group": "P6_3/mcm", "property": "Seebeck coefficient against doping and temperature", "of": {"carriers": "electrons"}, "method": {"name": "Boltzmann equation at a constant relaxation time, on r²SCAN's bands with spin–orbit coupling", "program": "The DFT code and BoltzTraP2 26.3.1", "known_error": "In our tests on six undoped semimetals at 300 K, it had the wrong sign in four, and missed the measured coefficients by 9 to 177 μV/K. In later tests with the DFT code on ScAs and WSi₂, whose bands overlap by over 1 eV, it had the right signs, and missed their small coefficients by up to 7 μV/K. In our tests on 18 doped crystals with gaps under 1 eV in r²SCAN, it missed 76 measured coefficients by 24 μV/K in the median, and nine in ten by under 100. Our checks add no k-points between the lines that a note describes, so a value can occasionally be off by several times what they show, above all where many bands cross near an edge, as in a supercell."}, "notes": ["Each mass is that of one parabolic band with as many electrons and the same conductivity or Seebeck coefficient. Those are of the electrons alone, and count the undoped crystal's own among them.", "The values without an axis are for grains of all orientations side by side.", "While one sign of carrier conducts, the coefficient depends on how the relaxation time changes with energy, and not on its length. The second set of values has scattering in proportion to the density of states, which in doped crystals missed measurements by more, nearly always falling short, and sometimes had the wrong sign.", "Doping only moves the Fermi level in the static crystal's bands, which is crude at 10²¹ per cm³. Phonon drag and polarons are left out, and whether the crystal can be so doped or so heated isn't calculated."], "caution": "Some of these results are doubtful; see the notes after them.", "values": {"net_doping_per_cm3": [1e+18, 1e+19, 1e+20, 1e+21], "seebeck_coefficient_microvolt_per_K": {"300 K": [-49, -59, -115, -43], "600 K": [-33, -35, -53, -78], "900 K": [-38, -39, -46, -79]}, "seebeck_coefficient_with_scattering_by_density_of_states_microvolt_per_K": {"300 K": [-7, -10, -32, -23], "600 K": [3, 3, -5, -29], "900 K": [-7, -7, -9, -23]}, "seebeck_coefficient_by_axis_microvolt_per_K": {"a": {"300 K": [-115, -119, -133, -28], "600 K": [-86, -87, -96, -72], "900 K": [-70, -71, -76, -84]}, "c": {"300 K": [54, 41, -74, -67], "600 K": [26, 24, 0, -86], "900 K": [-4, -5, -13, -73]}}, "conductivity_over_relaxation_time_1e18_per_ohm_m_s": {"300 K": [3.9, 4.0, 5.3, 19], "600 K": [8.7, 8.8, 9.1, 17], "900 K": [12, 12, 13, 17]}, "conductivity_over_relaxation_time_by_axis_1e18_per_ohm_m_s": {"a": {"300 K": [3.6, 3.7, 5.5, 18], "600 K": [6.8, 6.9, 7.5, 16], "900 K": [9.5, 9.5, 9.9, 15]}, "c": {"300 K": [4.6, 4.5, 4.9, 22], "600 K": [13, 12, 12, 21], "900 K": [18, 18, 18, 22]}}, "undoped_seebeck_coefficient_microvolt_per_K": {"300 K": -48, "600 K": -32, "900 K": -38}, "undoped_seebeck_coefficient_with_scattering_by_density_of_states_microvolt_per_K": {"300 K": -7, "600 K": 3, "900 K": -7}, "undoped_seebeck_coefficient_by_axis_microvolt_per_K": {"a": {"300 K": -114, "600 K": -86, "900 K": -70}, "c": {"300 K": 55, "600 K": 26, "900 K": -4}}, "undoped_conductivity_over_relaxation_time_1e18_per_ohm_m_s": {"300 K": 3.9, "600 K": 8.7, "900 K": 12}, "undoped_conductivity_over_relaxation_time_by_axis_1e18_per_ohm_m_s": {"a": {"300 K": 3.6, "600 K": 6.8, "900 K": 9.5}, "c": {"300 K": 4.6, "600 K": 13, "900 K": 18}}, "undoped_carriers_of_each_sign_per_cm3": {"300 K": 6e+19, "600 K": 2.2e+20, "900 K": 4.5e+20}, "fermi_level_above_the_conduction_band_bottom_eV": {"300 K": [0.0, 0.0, 0.02, 0.12], "600 K": [-0.01, -0.01, 0.01, 0.11], "900 K": [-0.01, 0.0, 0.0, 0.09]}, "conductivity_mass_in_electron_masses": {"300 K": [0.72, 0.73, 0.78, 1.5], "600 K": [1.2, 1.2, 1.3, 1.7], "900 K": [1.8, 1.8, 1.8, 2.1]}, "seebeck_mass_in_electron_masses": {"300 K": [2.0, 2.0, 2.0, 1.5], "600 K": [1.9, 1.9, 1.9, 1.7], "900 K": [1.8, 1.8, 1.8, 1.7]}, "highest_power_factor_over_relaxation_time_1e10_W_per_m_K2_s": {"300 K": 11, "600 K": 11, "900 K": 11}, "doping_at_that_power_factor_per_cm3": {"300 K": 3e+20, "600 K": 8e+20, "900 K": 1e+21}, "seebeck_coefficient_at_that_power_factor_microvolt_per_K": {"300 K": -110, "600 K": -84, "900 K": -79}, "gap_of_these_bands_eV": 0.0}, "structure": {"cell": {"a": 9.646, "c": 7.359}, "sites": [["La", "4d", "1/3", "2/3", 0], ["La", "6g", 0.2368, 0, 0.25], ["Pb", "6g", 0.5979, 0, 0.25], ["P", "2b", 0, 0, 0]], "relaxed_in": "r²SCAN", "starting_structure": "a calculated one from the Materials Project"}, "ground_state": {"method": "r²SCAN", "program": "dft", "energy_above_hull_meV_per_atom": 0, "magnetic_order": "none"}, "notes_on_the_results": {"notes": ["The undoped crystal's own electrons and holes change the coefficient by 10 μV/K or more up to 10²⁰ per cm³ at 300 K, up to 10²¹ at 600 K and up to 10²¹ at 900 K, and the second set's often at heavier doping and lower temperature too. Those values hang on the gap, and on giving electrons and holes the same relaxation time. r²SCAN can close a real gap.", "The bands have next to no gap or overlap, against an overlap of 0.07 eV without spin–orbit coupling. A narrow gap or an overlap can change much with the method, and these results with it. r²SCAN puts empty f bands too low and filled ones too high, so these results would be unreliable if the narrow f bands of La lay near a band edge, which this calculation doesn't tell.", "Within 0.3 eV of their bottom, the conduction bands have minima at a point near k = (0.23, 0.21, 0) (6 valleys), at Γ (one valley, 0.02 eV higher), at a point near k = (0, 0, 0.08) (2 valleys, 0.04 eV higher) and at K (2 valleys, 0.17 eV higher). Here k is in the reciprocal axes of the conventional cell. Valleys with a barrier of under 15 meV between them count as one. Where two bands cross, the interpolation can make the crossing look like a valley.", "The sums count the calculated bands' states within 1.2 eV of the band edges, with BoltzTraP2's limit on the Fermi function's argument (fd._FD_XMAX) set to 60. For the second set, our script finds the mean squared velocity at each energy in bins of 0.005 meV, on up to eight randomly shifted k-meshes.", "BoltzTraP2 interpolated the bands from 178 k-points that symmetry leaves distinct, and misses further points near the edges by about 1 meV. The crystal's lattice planes lie up to 8.4 Å apart, so each k-point near a band edge was put on a line of 16 across the zone, at right angles to those planes. As a check, the sums were repeated with lines of half as many, and on a coarser mesh of the interpolated bands, each time with other random shifts. That changes the given tables of Seebeck coefficients and conductivities by 2% or less, with a coefficient's size taken as at least 86 μV/K and at most 500.", "If the real crystal has a gap, even HSE06 may leave it too narrow or closed, since the structure was relaxed without one, which can move the bonds that set it.", "The undoped values hang on the gap, and the coefficient above all on the assumption that electrons and holes have the same relaxation time. At 600 K the two sets disagree even in its sign, so the bands alone don't settle it.", "The highest power factor is sought among the dopings of 10¹⁷ to 10²¹ per cm³ that give the coefficient the carriers' own sign, and leave the Fermi level within 0.5 eV of the gap. At 900 K it is still rising at one of those limits. At 600 and 900 K its coefficient is under 100 μV/K in size, so the carriers' own conduction of heat would leave a poor thermoelectric.", "The remaining notes are on the crystal's structure and ground state.", "The ground state's bands, in r²SCAN, touch or overlap only slightly, and that functional can close a real gap.", "Spin–orbit coupling takes the ground state's density of states at the Fermi level from 0.16 to 0.19 per eV per atom."]}, "run_times": {"this_property": ["r²SCAN+SOC single point with band energies, 3 runs (18 atoms, 150 k-points): from 1.7 min (bands at 12 k-points) to 2.2 min (bands at 43 k-points) on 16 vCPUs (Intel Xeon), summing to 6.1 min.", "r²SCAN+SOC single point with band energies (18 atoms, 150 k-points, bands at 102 k-points): 4.3 min on 16 vCPUs (Intel Xeon).", "BoltzTraP2, band interpolation and Boltzmann transport, 3 runs (18 atoms, 20 bands): from 10 s (137 irreducible k-points) to 28 s (178 irreducible k-points) on 4 vCPUs (AMD EPYC), summing to 48 s.", "BoltzTraP2, band interpolation and search for valleys (18 atoms, 20 bands, 82 irreducible k-points): 2 s on 4 vCPUs (AMD EPYC).", "Together these used 2.8 vCPU-hours."]}}